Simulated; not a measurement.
{"formula": "KAgRu2O8", "space_group": "C2/m", "property": "magnetic ground state among collinear orders", "method": {"name": "r²SCAN", "program": "dft", "known_error": "On oxides and halides that come out as metals without a U in our tests, it told rightly whether a magnet has a net moment or is an antiferromagnet in 25 of 44, and gave moments to 32 of 38 that have no magnetic order. Its competing phases and elements may have used any of our builds. Put on one zero, their energies agreed within 0.13 meV per atom in nine of ten, but about one magnetic run in fifty ended in another state."}, "notes": ["The moments are spins alone, and a site's is that within a sphere whose radius is about 0.4 of its atom's shortest bond. That holds only a third to three quarters of a 4d or 5d ion's spin.", "A label such as O1 counts that element's sites, in the structure's order.", "The polarisation is averaged over about 0.1 eV.", "Without a U, r²SCAN can turn an insulating oxide or halide with moments into a metal.", "r²SCAN can give a metal moments that are too large, or that the real one lacks, and can choose the wrong order."], "caution": "Some of these results are doubtful; see the notes after them.", "structure": {"cell": {"a": 10.612, "b": 5.654, "c": 6.705, "beta": 112.4}, "sites": [["K", "2a", 0, 0, 0], ["Ag", "2d", 0, 0.5, 0.5], ["Ru", "4i", 0.213, 0, 0.6873], ["O", "4i", 0.1657, 0, 0.4102], ["O", "4i", 0.3879, 0, 0.7973], ["O", "8j", 0.1368, 0.2464, 0.7502]], "relaxed_in": "r²SCAN", "starting_structure": "a calculated one from the Alexandria database"}, "values": {"magnetic_order": "ferromagnetic", "kind_of_order_is_decided_in_this_method": false, "net_moment_μB_per_formula_unit": 2.0, "magnetisation_T": 0.13, "site_moments_μB": {"Ag": -0.06, "Ru": 0.42, "O1": 0.15, "O2": 0.07, "O3": 0.04}, "spin_polarisation_at_fermi_level_percent": 100, "whole_band_gap_of_the_insulating_spin_eV": 1.51, "list_of_orders": [{"order": "parallel spins", "energy_meV_per_magnetic_atom": 0}, {"order": "spins opposed in none of the Ru–Ru pairs at 4.05 Å, none at 4.25 Å and all at 4.87 Å", "energy_meV_per_magnetic_atom": 1.7}, {"order": "spins opposed in half of the Ru–Ru pairs at 4.05 Å, none at 4.25 Å and half at 4.87 Å", "energy_meV_per_magnetic_atom": 11.2}, {"order": "spins opposed in none of the Ru–Ru pairs at 4.05 Å, all at 4.25 Å and none at 4.87 Å", "energy_meV_per_magnetic_atom": 12.7}, {"order": "spins opposed in all of the Ru–Ru pairs at 4.05 Å, none at 4.25 Å and none at 4.87 Å", "energy_meV_per_magnetic_atom": 19.0}]}, "ground_state": {"method": "r²SCAN", "program": "dft", "energy_above_hull_meV_per_atom": 32}, "notes_on_the_results": {"notes": ["By their coarse meshes of k-points, the list's energies can be several meV off.", "The magnetic order is undecided, since the lowest states are too close to rank with confidence. One of them has opposed spins and no net moment, and the values are for another.", "This is the lowest state found from 14 collinear starts. The list's distances and energies, per Ru, are from rougher runs with fewer k-points, on the structure relaxed from parallel spins. With the two compared states relaxed and with the full k-points, the best other state lies 1.7 meV per Ru higher. The list leaves out further states, from +13.2 up.", "It is a half-metal, with its gap in the minority spin.", "The ground state leaves out spin–orbit coupling, which is strong on Ru, and can change or remove the moments, and with them the order and any gap."]}}